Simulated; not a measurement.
{"material": "amorphous SiO₂/largely crystalline HfO₂ with an oxide layer of 75% Zr and 25% Pr", "family": "dipole layers between amorphous silica and largely crystalline hafnia", "design": {"dopant": "Pr", "codopant": "Zr", "share": 75}, "added_cations_1e14_per_cm2": {"Pr": 1.81, "Zr": 5.44}, "method": "Learned potentials made this structure. NEP89 quenched the two films, and PET-MAD relaxed them, and then, with every mass set to 25 u, melted the middle of the stack at 5000 K, held it at 3200 K for 4.5 ps, cooled it to 1400 K in 9 ps and then to 100 K, and relaxed it. r²SCAN in our DFT code at 500 eV (PAW, Γ point, dipole correction) then relaxed it for up to 12 steps, towards 0.12 eV/Å. Atoms tagged 0 stayed where the potentials put them, and those tagged 2 moved as one body. The undoped stacks' and crystalline oxides' values were calculated beforehand in our DFT code, with the same PAW files. A threshold shift is the vacuum step of a blank, which is the same stack with a layer of HfO₂, less this stack's. The learned potential is poor for open 4f shells, so it melted La in place of Pr, and only the DFT relaxation tells the two apart. There Pr is trivalent, with its 4f electrons held in the core, so their levels are left out of the gap.", "check_against_measurements": "This method missed its check: for six elements, differences between mean shifts were 0.32 V off, where 0.25 was allowed and predicting no change gives 0.44. That supports a large change's direction, and not its size. The other quantities are unchecked. No measured shift was compared for Pr. No measured shift was compared for Zr.", "limits": "There is no silicon channel, gate metal or fixed charge, and the layer was put at the interface by hand. The potentials have no explicit long-range electrostatics. PET-MAD's energies favour large dipoles more than r²SCAN's do, so it probably exaggerates differences between layers. The slab's free faces can set its gap. The melt's height is fixed by an assumed volume for each oxide, which the added thickness mostly repeats.", "note": "This is one small glass. Its step scatters from glass to glass by 0.6 to 1.2 V, depending on the layer, so only the mean of many is a prediction. A state's shares are as our DFT code divides it among the atoms, and another division would give other shares.", "caution": "Some of these results are doubtful; see the notes after them.", "zero_of_the_shifts": "The blank only adds HfO₂ to HfO₂, which should shift nothing, yet its vacuum step lies 0.26 ± 0.05 V from that of the stack with no layer, for an unknown cause. So the zero of these shifts is unsure by about that much, and those from the blank were mostly more negative than the measured ones.", "threshold_shift_of_all_cells_V": {"mean": -0.261, "standard_error": 0.068, "cells": 128, "mean_from_the_stack_with_no_layer": 0.004}, "r2SCAN": {"vacuum_step_hafnia_less_silica_eV": -1.569, "slab_gap_eV": 4.139, "highest_filled_state_shares": {"O": 0.92, "Si": 0.0, "Hf": 0.02, "Zr": 0.04, "Pr": 0.03}, "lowest_empty_state_shares": {"O": 0.41, "Si": 0.0, "Hf": 0.56, "Zr": 0.02, "Pr": 0.0}, "threshold_shift_V": 0.279, "largest_force_left_eV_per_angstrom": 0.095, "dopants": {"Pr": {"effective_coordination_number": 4.92, "oxygen_bond_angstrom": 2.373, "share_of_its_oxygens_on_Si": 0.56, "share_of_its_oxygens_on_Hf": 0.11}, "Zr": {"effective_coordination_number": 4.52, "oxygen_bond_angstrom": 2.032, "share_of_its_oxygens_on_Si": 0.5, "share_of_its_oxygens_on_Hf": 0.43}}, "Si_O_Si_bridges": 40, "oxygens_on_one_Si": 16, "O_O_bonds": 0}, "structure_from_the_learned_potentials": {"cell_angstrom": [10.5, 10.5, 29.0], "elements": "O Si O Si O O O Si Si Si Si O O O O O O O Si O O O O O O O O Si Si O O O Si Si Si Si O O O O O Si O Si Si O O Si O O O Si Si Si O O Si O O O O O O O O O O Si Si O O Si O O O Hf Hf O O O O Hf Hf O O Hf O O O Hf Hf O Hf O O O O O O Hf Hf Hf O Hf Hf O O O O O O O O O Hf Hf Hf O O O O Hf Hf O O O Hf O O Hf O Hf Hf O Hf O O O O Hf O O O O Zr O O O Zr Zr O O O O O O O Zr O Pr O Zr Zr O O Pr O", "tags": "00011100100010000111001100100010110000110000111000011111110011111011111012211122112222122111112111222211121111111112222122222211112121212212222211111111111111111111111", "positions_angstrom": [[5.39, 8.342, 5.66], [2.246, 3.444, 5.744], [2.34, 6.485, 7.728], [3.392, 8.832, 10.68], [9.138, 5.278, 10.538], [6.539, 7.174, 13.697], [1.194, 2.421, 5.026], [0.856, 8.887, 6.242], [7.741, 4.598, 9.969], [4.861, 2.137, 6.358], [2.404, 6.354, 6.099], [0.125, 1.775, 7.351], [7.992, 3.065, 10.504], [1.341, 10.381, 5.805], [5.27, 7.155, 7.975], [6.27, 3.005, 6.37], [5.158, 4.375, 8.218], [3.24, 3.611, 9.861], [0.879, 0.372, 10.52], [0.305, 10.139, 14.546], [3.773, 2.955, 5.451], [7.704, 4.504, 8.254], [3.278, 7.262, 16.839], [4.032, 5.511, 14.184], [3.962, 6.274, 5.73], [1.108, 8.76, 7.84], [2.465, 7.676, 10.026], [6.443, 4.4, 7.223], [5.823, 9.786, 6.273], [7.312, 9.922, 5.684], [7.523, 0.503, 10.124], [1.628, 7.661, 5.504], [7.425, 7.423, 15.021], [6.953, 1.85, 10.823], [0.986, 2.712, 8.331], [5.941, 8.342, 8.831], [6.418, 5.698, 6.231], [5.719, 9.681, 7.902], [2.33, 10.089, 10.529], [8.993, 2.718, 14.419], [4.353, 1.982, 7.909], [0.433, 1.247, 5.848], [5.031, 0.62, 5.8], [8.786, 10.09, 6.237], [1.128, 0.656, 13.627], [4.87, 8.694, 10.018], [3.79, 8.642, 12.224], [1.553, 7.498, 8.741], [9.752, 8.802, 5.974], [9.444, 0.815, 5.385], [1.853, 4.984, 5.408], [2.813, 4.475, 11.194], [0.087, 5.256, 9.844], [3.28, 9.122, 13.688], [0.572, 0.87, 12.068], [2.507, 3.543, 12.473], [9.095, 2.634, 16.086], [5.55, 2.384, 10.161], [0.121, 3.906, 8.978], [8.699, 10.322, 7.853], [10.007, 10.014, 10.07], [7.522, 8.509, 9.345], [6.207, 4.155, 13.398], [0.214, 6.686, 9.133], [1.198, 1.679, 9.597], [2.088, 3.343, 7.342], [1.248, 5.071, 10.979], [8.467, 9.925, 9.392], [4.571, 3.101, 9.079], [6.581, 5.368, 10.772], [3.878, 5.621, 11.46], [5.295, 6.881, 6.373], [6.102, 5.723, 18.38], [7.735, 0.519, 23.97], [7.407, 9.269, 22.156], [4.759, 5.785, 19.881], [7.217, 0.559, 18.5], [0.801, 7.607, 20.151], [10.176, 0.524, 23.919], [4.878, 9.276, 21.96], [0.756, 2.13, 18.417], [1.94, 3.827, 18.244], [1.044, 4.019, 22.445], [2.484, 4.018, 23.972], [4.925, 7.524, 23.918], [8.881, 5.769, 23.545], [8.708, 5.862, 18.028], [7.735, 4.019, 23.974], [2.158, 2.269, 22.158], [9.856, 2.265, 19.883], [7.306, 7.447, 18.57], [1.201, 2.127, 14.298], [7.299, 3.937, 18.439], [8.74, 0.408, 20.047], [2.485, 0.518, 23.971], [5.984, 0.54, 20.211], [8.438, 2.213, 18.472], [2.608, 4.432, 16.483], [7.407, 2.27, 22.158], [3.629, 5.768, 23.546], [3.63, 9.268, 23.545], [6.294, 4.021, 22.447], [10.192, 3.715, 16.642], [10.004, 5.762, 19.805], [9.857, 9.264, 19.808], [2.157, 9.269, 22.157], [3.481, 4.254, 19.544], [6.354, 0.154, 16.698], [8.75, 7.491, 20.014], [0.757, 4.018, 20.246], [5.979, 2.343, 18.371], [5.972, 4.002, 20.314], [0.96, 5.762, 18.262], [3.503, 7.436, 19.621], [4.627, 2.324, 19.799], [1.044, 0.519, 22.446], [8.881, 2.27, 23.547], [10.176, 4.024, 23.916], [10.13, 2.276, 21.961], [6.039, 7.457, 20.351], [7.736, 7.519, 23.971], [1.045, 7.519, 22.443], [8.88, 9.269, 23.546], [2.485, 7.518, 23.97], [10.129, 9.278, 21.96], [10.128, 5.778, 21.96], [4.553, 9.241, 19.911], [8.556, 9.193, 18.05], [0.763, 0.479, 20.36], [1.885, 7.731, 18.183], [2.157, 5.768, 22.157], [2.075, 0.578, 18.787], [6.294, 7.519, 22.446], [3.246, 2.136, 18.22], [6.294, 0.519, 22.445], [5.988, 9.068, 18.556], [7.407, 5.768, 22.159], [10.176, 7.524, 23.916], [3.402, 9.586, 18.057], [3.63, 2.268, 23.547], [4.88, 2.275, 21.963], [4.925, 4.023, 23.918], [4.926, 0.521, 23.918], [4.878, 5.778, 21.962], [5.554, 5.788, 12.584], [9.282, 1.033, 16.405], [7.599, 3.315, 16.377], [0.74, 9.54, 18.177], [10.019, 5.759, 16.298], [5.1, 9.206, 16.585], [8.391, 8.74, 15.055], [6.52, 7.652, 16.413], [2.251, 8.005, 14.185], [8.734, 4.136, 19.937], [0.404, 7.617, 16.543], [5.21, 1.938, 14.948], [6.865, 1.6, 12.4], [2.591, 6.319, 15.19], [8.428, 6.151, 15.231], [0.148, 3.783, 13.071], [0.767, 5.392, 14.633], [9.787, 9.565, 16.145], [6.854, 2.518, 14.185], [2.658, 0.119, 13.528], [4.492, 9.252, 14.73], [3.423, 3.093, 14.662], [3.472, 0.512, 20.229]]}, "structure_after_r2SCAN": {"cell_angstrom": [10.5, 10.5, 29.0], "elements": "O Si O Si O O O Si Si Si Si O O O O O O O Si O O O O O O O O Si Si O O O Si Si Si Si O O O O O Si O Si Si O O Si O O O Si Si Si O O Si O O O O O O O O O O Si Si O O Si O O O Hf Hf O O O O Hf Hf O O Hf O O O Hf Hf O Hf O O O O O O Hf Hf Hf O Hf Hf O O O O O O O O O Hf Hf Hf O O O O Hf Hf O O O Hf O O Hf O Hf Hf O Hf O O O O Hf O O O O Zr O O O Zr Zr O O O O O O O Zr O Pr O Zr Zr O O Pr O", "tags": "00011100100010000111001100100010110000110000111000011111110011111011111012211122112222122111112111222211121111111112222122222211112121212212222211111111111111111111111", "positions_angstrom": [[5.39, 8.342, 5.66], [2.246, 3.444, 5.744], [2.34, 6.485, 7.728], [3.383, 8.824, 10.633], [9.115, 5.255, 10.526], [6.434, 7.044, 13.555], [1.194, 2.421, 5.026], [0.856, 8.887, 6.242], [7.735, 4.553, 9.956], [4.861, 2.137, 6.358], [2.404, 6.354, 6.099], [0.125, 1.775, 7.351], [7.999, 3.028, 10.518], [1.341, 10.381, 5.805], [5.27, 7.155, 7.975], [6.27, 3.005, 6.37], [5.158, 4.375, 8.218], [3.18, 3.557, 9.788], [0.85, 0.339, 10.486], [0.25, 9.945, 14.44], [3.773, 2.955, 5.451], [7.704, 4.504, 8.254], [3.144, 6.999, 16.636], [3.889, 5.342, 14.055], [3.962, 6.274, 5.73], [1.108, 8.76, 7.84], [2.467, 7.655, 10.013], [6.443, 4.4, 7.223], [5.823, 9.786, 6.273], [7.312, 9.922, 5.684], [7.493, 0.5, 10.04], [1.628, 7.661, 5.504], [7.352, 7.169, 14.866], [6.929, 1.814, 10.787], [0.986, 2.712, 8.331], [5.941, 8.342, 8.831], [6.418, 5.698, 6.231], [5.719, 9.681, 7.902], [2.305, 10.071, 10.496], [8.966, 2.504, 14.258], [4.353, 1.982, 7.909], [0.433, 1.247, 5.848], [5.031, 0.62, 5.8], [8.786, 10.09, 6.237], [1.068, 0.515, 13.585], [4.862, 8.724, 9.989], [3.77, 8.54, 12.15], [1.553, 7.498, 8.741], [9.752, 8.802, 5.974], [9.444, 0.815, 5.385], [1.853, 4.984, 5.408], [2.75, 4.386, 11.136], [0.065, 5.257, 9.841], [3.163, 8.95, 13.58], [0.512, 0.836, 12.037], [2.452, 3.375, 12.35], [9.056, 2.352, 15.912], [5.537, 2.409, 10.156], [0.121, 3.906, 8.978], [8.699, 10.322, 7.853], [9.987, 9.974, 10.055], [7.52, 8.485, 9.341], [6.08, 3.982, 13.337], [0.21, 6.687, 9.141], [1.154, 1.674, 9.606], [2.088, 3.343, 7.342], [1.205, 5.022, 10.981], [8.455, 9.901, 9.375], [4.559, 3.102, 9.062], [6.553, 5.295, 10.74], [3.815, 5.532, 11.372], [5.295, 6.881, 6.373], [5.96, 5.398, 18.165], [7.564, 0.183, 23.749], [7.236, 8.933, 21.936], [4.604, 5.456, 19.661], [7.071, 0.247, 18.302], [0.653, 7.297, 19.943], [10.005, 0.188, 23.698], [4.708, 8.939, 21.74], [0.605, 1.781, 18.218], [1.761, 3.506, 18.016], [0.874, 3.683, 22.225], [2.314, 3.682, 23.751], [4.755, 7.187, 23.698], [8.71, 5.433, 23.325], [8.577, 5.556, 17.828], [7.564, 3.683, 23.753], [1.987, 1.933, 21.937], [9.706, 1.938, 19.67], [7.174, 7.12, 18.374], [1.17, 1.967, 14.277], [7.156, 3.626, 18.25], [8.584, 0.074, 19.842], [2.314, 0.182, 23.751], [5.816, 0.228, 19.999], [8.283, 1.897, 18.287], [2.461, 4.193, 16.306], [7.236, 1.934, 21.938], [3.459, 5.432, 23.326], [3.46, 8.931, 23.325], [6.124, 3.684, 22.226], [10.121, 3.431, 16.545], [9.849, 5.442, 19.595], [9.714, 8.942, 19.595], [1.986, 8.933, 21.936], [3.322, 3.935, 19.315], [6.251, -0.161, 16.508], [8.602, 7.17, 19.826], [0.594, 3.686, 20.024], [5.828, 2.03, 18.149], [5.814, 3.675, 20.096], [0.82, 5.459, 18.083], [3.362, 7.11, 19.402], [4.469, 2.014, 19.569], [0.873, 0.183, 22.225], [8.71, 1.933, 23.326], [10.005, 3.688, 23.695], [9.959, 1.94, 21.741], [5.884, 7.113, 20.136], [7.565, 7.183, 23.75], [0.874, 7.183, 22.223], [8.71, 8.933, 23.325], [2.314, 7.181, 23.749], [9.958, 8.942, 21.739], [9.958, 5.442, 21.74], [4.406, 8.928, 19.704], [8.451, 8.86, 17.845], [0.608, 0.127, 20.139], [1.748, 7.392, 17.99], [1.986, 5.432, 21.936], [1.941, 0.258, 18.578], [6.124, 7.183, 22.225], [3.089, 1.822, 17.998], [6.123, 0.182, 22.224], [5.884, 8.764, 18.393], [7.237, 5.432, 21.939], [10.005, 7.188, 23.696], [3.298, 9.285, 17.871], [3.459, 1.932, 23.327], [4.709, 1.939, 21.742], [4.754, 3.687, 23.698], [4.755, 0.184, 23.697], [4.708, 5.442, 21.741], [5.471, 5.626, 12.512], [9.179, 0.754, 16.231], [7.548, 3.039, 16.201], [0.613, 9.213, 17.938], [9.881, 5.45, 16.087], [4.988, 8.896, 16.438], [8.368, 8.437, 14.894], [6.443, 7.365, 16.249], [2.108, 7.821, 13.991], [8.578, 3.822, 19.737], [0.323, 7.265, 16.315], [5.126, 1.735, 14.85], [6.82, 1.456, 12.333], [2.392, 6.117, 14.989], [8.278, 5.838, 15.037], [0.086, 3.486, 12.839], [0.616, 5.099, 14.423], [9.718, 9.29, 16.004], [6.759, 2.347, 14.129], [2.584, -0.035, 13.438], [4.365, 9.034, 14.625], [3.353, 2.963, 14.512], [3.31, 0.201, 20.032]]}, "notes_on_the_results": {"known_limit": "Where our DFT code holds a lanthanide's 4f shell in the core, it uses pslibrary's PAW files with an added f projector. That projector was set by agreement with VASP, so a repeat in VASP isn't wholly independent. "}, "run_times": ["melt and quench of 2 cells with the learned potential PET-MAD, 64 runs (167 atoms): 2,138 to 7,939 s each on 4 vCPUs (AMD EPYC, Intel Xeon).", "r²SCAN relaxation in our DFT code, 128 runs (167 atoms): 136 to 1,283 s each on 16 vCPUs (AMD EPYC, Intel Xeon).", "HSE06 single point in our DFT code, 4 runs (167 atoms): 531 to 1,352 s each on 16 vCPUs (AMD EPYC, Intel Xeon)."]}